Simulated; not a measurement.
{"property": "capture of carriers at a defect's level", "host": "zinc-blende GaAs", "formula": "GaAs", "space_group": "F-43m", "defect": "Pd on a site of Ga", "symbol": "Pd_Ga", "level": "(+1/0)", "series": ["Capture at the levels of Pd_Ga in zinc-blende GaAs", "Capture at the (+1/0) level of Pd_Ga in zinc-blende GaAs, alone and with a neighbouring defect", "Capture at the (+1/0) level of defects on a site of Ga in zinc-blende GaAs", "Capture at the (+1/0) level of Pd on a cation's site, in several hosts"], "method": "Every value is calculated by DFT, and not measured, in our plane-wave PAW DFT code. Each is under its method's name: the screened hybrid HSE06; DD-r²SCAN, which is r²SCAN with a share of 1/ε∞ = 0.086 of unscreened exact exchange; the middle-range hybrid HISS; or plain r²SCAN, whose gap is too narrow. The cell has 216 sites, on r²SCAN's lattice, with one mean-value k-point and smooth cutoffs centred on 360 eV (HSE06 and HISS) and 390 eV (DD-r²SCAN and r²SCAN). The defect's runs and the band edges take large frozen cores for As. Each charge's start came from a search of many sites, shapes and spins in r²SCAN and HSE06. HSE06 relaxed those starts. To find two states that a downhill path joins, one charge's structure is then given the other charge and relaxed. Each method relaxed both states at those spins, and followed each along the line through the minima, with closed shells kept unpolarised. Lower electronic states were searched for at both minima's structures, and not at the other points. The points take a looser SCF tolerance than the default, which moved a test's energy by under 0.2 meV. Where the carrier leaves its orbital on the defect, the difference of the two curves is extended as a straight line. Levels have Kumagai and Oba's correction (Phys. Rev. B 89, 195205), and count from that method's own band edges. The ions beyond the cell are added, as a second vibration that a point charge displaces, to the relaxation energies, Huang–Rhys factors, light, barriers and cross-sections. Cross-sections follow Alkauskas, Yan and Van de Walle (Phys. Rev. B 90, 075202), on each method's anharmonic curves. All take HSE06's electron–phonon coupling with the bands within 26 meV of the edge, uncorrected for the cell's charge, and a point charge's Sommerfeld factor at HSE06's harmonic mean mass. That analysis is by our own code. There is no spin–orbit coupling, dispersion term, vibrational entropy or narrowing of the gap by vibrations.", "lab_check": {"result": "This kind missed most of the marks that were set before it was compared with measurements. Only its levels passed. The figures are HSE06's, mostly for Si, Ge and GaN, and no gate oxide or silicon nitride was checked.", "levels": "Passed in HSE06 and DD-r²SCAN, and missed in the other two. 55 of 57 were found, and missed by 0.13 eV on average (10% of the gap), and by up to 0.67. DD-r²SCAN's missed by 0.13, HISS's by 0.18 and r²SCAN's by 0.28. Differences within a host missed by 0.14 eV, which is 90% of their mean size, though those over 0.2 eV had the right sign in 93% of pairs. The only three in oxides (Ga₂O₃ and ZnO) were all about 0.4 eV too shallow (34 to 71% of their depth). HSE06's gaps of GaN and AlN are 8% too narrow, and the other hybrids' 5 to 16% too wide. Oxides' gaps may be further off.", "relaxation_energies": "Missed. 20 were too large by 0.17 eV on average (53% of the measured mean), as an offset and not a factor, and the other hybrids' were larger still. In GaN about 0.07 eV of that comes from how the measured ones are defined. Changes within a host were good to 28%, and those over 0.1 eV had the right sign in 96% of pairs. Ten phonon energies were 37% too low, largely as they leave out the ions beyond the cell.", "light": "Missed. All 16 energies were too low, by 0.45 eV on average (17%; DD-r²SCAN's missed by 12% and HISS's by 11%) and by up to 1.3 in ZnO, though changes over 0.2 eV within a host all had the right sign. Ten widths in GaN were within 11% on average, but their order was unreliable.", "cross_sections": "Missed badly. 30 of 44 got a value. The 16 that release under three times their relaxation energy were off by a median factor of 10, and by up to 10⁵. The other 14 were off by a median factor of about 6,000, and by up to 10¹⁰ or more, nearly all too low, as were all 7 at attractive centres.", "barriers": "Missed. The cross-sections' own had a value for only 11, which missed by 0.02 eV on average, or as much as their size. Of the 16 classical barriers on the curves, 8 were under 0.1 eV, and the rest were 0.12 to 2.3 eV. So a high barrier or a small cross-section here doesn't show that the real capture is slow."}, "known_error": "A random sample, of 69 levels of 25 defects, was repeated in HSE06 in a cell about twice as large, at one k-point. In gaps over 2 eV the levels moved by 0.3% of the gap on average, the relaxation energies by 1.5% of their mean and the barriers by 5% of theirs. In narrower gaps those were 1.3%, 7% and 27%, the last mostly in a few cases. Cross-sections typically moved under twofold, but at worst by over 10⁵ (in Ge). By the later, fuller set of those repeats, about one in nine distances between the minima, and one in seven Huang–Rhys factors, moved by 10% or more. Searching 26 crossings in all coordinates changed their barriers by about 20% of their mean, and lowered 5 by over 0.1 eV. In a small cell, VASP's HSE06 repeated 172 sums of the two relaxation energies to 0.3% of their mean in the wider gaps, and to 0.5% in the narrower. In one more it ended in another electronic state, and was 55% higher. A barrier that rests on an extended curve is rough. Searching 47 defects again, with three times the random moves, found a state that was over 0.1 eV lower at 5 of their 154 stable charges (3%), all in oxides.", "definitions": "Q is the mass-weighted distance along the straight line from the higher charge's minimum (x = 0) to the lower's (x = 1). A charge's relaxation energy is its energy at the other's structure above its own minimum. Its phonon energy is from the cell's curvature along Q about that minimum, and its Huang–Rhys factor counts the phonons in its relaxation. A barrier on the curves is the least classical energy at which the two states meet, with the carrier at its band's edge. Tunnelling or a crossing off the line can make a real activation energy far lower, and a repulsive centre's field adds to it. Marcus's is (released − λ)²/4λ, for the mean relaxation energy λ, where the two are within twofold. A capture is inverted if it releases more than the final charge's relaxation energy. Light's energies are vertical ones, between the level and that band's edge. They're given where they lie in the gap and both charges keep the carrier on the defect, and don't show that it glows. A width is at half height, for a Gaussian. It takes one vibration along the line for all those in the cell, and so is narrower than they would give wherever soft and stiff ones both take part. A cross-section is for direct capture by many phonons alone, into one final structure, and is the coefficient over √(3kT/m), with the density-of-states mass. It leaves out capture through excited or hydrogen-like states, other vibrations, Auger capture and light, so a real one can be far larger. The carrier is taken to be in its band, though many oxides trap holes by themselves. A host's atom between the sites, with an empty site beside it, has sometimes just swung aside by about 1 Å, with its bonds whole. A small v is a vacancy.", "notes_with_values_in_HSE06_unless_they_name_another_method": ["Some of these results are doubtful; see the notes after them."], "band_gap_eV": {"HSE06": 1.35, "DD-r²SCAN": 1.35, "HISS": 1.72, "r²SCAN": 0.96}, "level_above_valence_band_eV": {"HSE06": 0.09, "DD-r²SCAN": 0.13, "HISS": 0.07, "r²SCAN": 0.07}, "distance_between_the_minima_u½Å": {"HSE06": 1.78, "DD-r²SCAN": 1.48, "HISS": 1.81, "r²SCAN": 1.39}, "longest_move_of_an_atom_Å": {"HSE06": 0.07, "DD-r²SCAN": 0.05, "HISS": 0.07, "r²SCAN": 0.05}, "part_of_each_relaxation_energy_from_ions_beyond_the_cell_eV": 0.01, "states": [{"charge": 1, "net_spin_μB": 2, "structure_in_HSE06": "One Pd lies on a 4-fold site of Ga, with 4 As at 2.43 to 2.45 Å.", "relaxation_energy_eV": {"HSE06": 0.07, "DD-r²SCAN": 0.06, "HISS": 0.08, "r²SCAN": 0.05}, "phonon_energy_meV": {"HSE06": 12, "DD-r²SCAN": 13, "HISS": 13, "r²SCAN": 12}, "Huang_Rhys_factor": {"HSE06": 4.9, "DD-r²SCAN": 3.8, "HISS": 5.4, "r²SCAN": 3.2}}, {"charge": 0, "net_spin_μB": 3, "structure_in_HSE06": "One Pd lies on a 4-fold site of Ga, with 4 As at 2.45 Å.", "relaxation_energy_eV": {"HSE06": 0.08, "DD-r²SCAN": 0.07, "HISS": 0.1, "r²SCAN": 0.06}, "phonon_energy_meV": {"HSE06": 14, "DD-r²SCAN": 14, "HISS": 15, "r²SCAN": 14}, "Huang_Rhys_factor": {"HSE06": 5.5, "DD-r²SCAN": 4.1, "HISS": 6.1, "r²SCAN": 3.5}}], "electron_capture": {"reaction": "Pd_Ga(+1) + e⁻ → Pd_Ga(0)", "centre": "attractive", "energy_released_eV": {"HSE06": 1.26, "DD-r²SCAN": 1.21, "HISS": 1.65, "r²SCAN": 0.89}, "barrier_rests_on_an_extended_curve_in": "r²SCAN", "barrier_on_the_curves_eV": {"HSE06": "over 2.5", "DD-r²SCAN": "over 2.5", "HISS": "over 2.5", "r²SCAN": 1.89}, "Marcus's_barrier_eV": {"HSE06": "over 2.5", "DD-r²SCAN": "over 2.5", "HISS": "over 2.5", "r²SCAN": "over 2.5"}, "emitted_light_eV": {"HSE06": 1.18, "DD-r²SCAN": 1.15, "HISS": 1.55, "r²SCAN": 0.83}, "its_width_at_0_K_eV": {"HSE06": 0.09, "DD-r²SCAN": 0.09, "HISS": 0.1, "r²SCAN": 0.08}, "absorbed_light_that_frees_the_carrier_eV": {"HSE06": 1.33, "DD-r²SCAN": 1.27, "r²SCAN": 0.94}, "doubts_on_the_cross_section": "In HSE06 the capture releases over three times its relaxation energy, where one vibration gives far too little, and other routes usually take over. An attractive centre often captures much faster through its hydrogen-like states.", "direct_multiphonon_cross_section_at_300_K_cm²": {"HSE06": "under 1e-24", "DD-r²SCAN": "under 1e-24", "HISS": "under 1e-24", "r²SCAN": "under 1e-24"}, "in_HSE06": {"coupling_eV_per_u½Å": 0.0029, "coupling_taken_at": "Pd_Ga(+1)", "Sommerfeld_factor_at_300_K": 3.2}}, "hole_capture": {"reaction": "Pd_Ga(0) + h⁺ → Pd_Ga(+1)", "centre": "neutral", "energy_released_eV": {"HSE06": 0.09, "DD-r²SCAN": 0.13, "HISS": 0.07, "r²SCAN": 0.07}, "barrier_rests_on_an_extended_curve_in": "HSE06, DD-r²SCAN and r²SCAN", "barrier_on_the_curves_eV": {"HSE06": 0.0, "DD-r²SCAN": 0.03, "HISS": 0.0, "r²SCAN": 0.0}, "Marcus's_barrier_eV": {"HSE06": 0.0, "DD-r²SCAN": 0.02, "HISS": 0.0, "r²SCAN": 0.0}, "emitted_light_eV": {"DD-r²SCAN": 0.08}, "absorbed_light_that_frees_the_carrier_eV": {"HSE06": 0.17, "DD-r²SCAN": 0.2, "HISS": 0.17, "r²SCAN": 0.13}, "direct_multiphonon_cross_section_at_300_K_cm²": {"HSE06": 4.7e-14, "DD-r²SCAN": 2.3e-14, "HISS": 3.2e-14, "r²SCAN": 3.7e-14}, "its_range_among_the_hybrids_in_decades": 0.3, "in_HSE06": {"coupling_eV_per_u½Å": 0.023, "coupling_taken_at": "Pd_Ga(+1)", "Sommerfeld_factor_at_300_K": 1.0, "coefficient_at_300_K_cm³_per_s": 7.2e-07, "cross_section_cm²": {"150 K": 7.7e-14, "450 K": 3.3e-14}, "its_activation_energy_near_300_K_eV": -0.02}}, "agreement_between_methods": {"the_level_lies": {"in the gap's lower half": "HSE06, DD-r²SCAN, HISS and r²SCAN"}, "the_lower_barrier_on_the_curves_is": {"the hole's": "HSE06, DD-r²SCAN, HISS and r²SCAN"}, "the_electron's_capture_is": {"inverted": "HSE06, DD-r²SCAN, HISS and r²SCAN"}, "the_hole's_capture_is": {"inverted": "HSE06, DD-r²SCAN and r²SCAN", "not inverted": "HISS"}, "range_of_λ_among_the_hybrids_as_percent_of_its_mean": 37}, "atoms_in_HSE06": {"orbital_that_takes_the_carrier": "By Löwdin's projections at x = 0.5 and one k-point, which can make like atoms differ, it has 22% on As1 (mostly p), 14% on Pd1 (mostly d), 7% on As2 (mostly p) and 5% on As3 (mostly p), and 18% on the half of the atoms that is furthest from the defect.", "bonds_and_near_distances_that_change_most_Å_from_+1_to_0": ["As2–Ga1 2.492 → 2.450", "Ga2–As3 2.487 → 2.450", "Ga3–As1 2.486 → 2.450", "Ga5–As1 2.482 → 2.450", "As1–Pd1 2.433 → 2.453", "Ga4–As4 2.474 → 2.454"], "columns": "atom | place at x = 0, in Å from the defect's middle | move to x = 1, in Å | moments at x = 0 and 1, in μB | Bader charges likewise", "nearest_atoms": ["Pd1 | 0.00 0.00 0.00 | 0.02 0.02 0.01 | 0.55 0.86 | -0.15 -0.12", "As1 | 1.41 1.40 1.40 | 0.01 0.06 0.02 | 0.07 0.27 | -0.48 -0.59", "As2 | 1.47 -1.34 -1.41 | -0.05 -0.04 -0.01 | 0.20 0.27 | -0.55 -0.59", "As3 | -1.41 -1.35 1.47 | -0.01 -0.04 -0.05 | 0.22 0.27 | -0.56 -0.59", "As4 | -1.40 1.45 -1.40 | 0.00 -0.01 0.00 | 0.27 0.27 | -0.57 -0.58", "Ga1 | 0.00 -2.77 -2.81 | 0.01 -0.03 -0.02 | 0.01 0.03 | 0.80 0.80", "Ga2 | -2.82 -2.78 0.00 | -0.01 -0.02 0.01 | 0.01 0.03 | 0.80 0.80", "Ga3 | -0.03 2.84 2.82 | 0.04 0.03 0.02 | 0.01 0.03 | 0.79 0.80", "Ga4 | -2.83 0.03 -2.83 | 0.01 0.00 0.01 | 0.02 0.03 | 0.80 0.81", "Ga5 | 2.83 2.84 -0.04 | 0.01 0.02 0.04 | 0.01 0.03 | 0.79 0.80"]}, "curves_in_HSE06": {"columns": "x | Q in u½Å | the cell's energy in eV above its own minimum, of Pd_Ga(+1) | of Pd_Ga(0). Brackets mark a point that the curve leaves out, as one charge's electrons are changing their state there or before it, and a dash one that wasn't obtained.", "points": ["-6.78 | -12.09 | 2.585 | 3.647", "-4.94 | -8.81 | 1.394 | 2.229", "-3.24 | -5.77 | 0.600 | 1.174", "-1.58 | -2.82 | 0.143 | 0.449", "0.00 | 0.00 | 0.000 | 0.069", "0.25 | 0.45 | 0.003 | 0.039", "0.50 | 0.89 | 0.014 | 0.017", "0.75 | 1.34 | 0.031 | 0.004", "1.00 | 1.78 | 0.055 | 0.000", "2.42 | 4.31 | (0.216) | 0.142", "3.90 | 6.95 | – | 0.603", "5.41 | 9.65 | – | 1.391", "7.07 | 12.60 | – | 2.595"]}, "host_crystal": {"primitive_cell_Å": ["2.8340 -2.8341 0.0000", "-2.8340 0.0000 -2.8340", "2.8340 2.8341 0.0000"], "supercell_matrix": [[3, 6, 3], [3, 0, 3], [3, 0, -3]], "nearest_image_Å": 17, "means_over_directions_in_r²SCAN": {"optical_permittivity": 11.67, "static_permittivity": 13.6, "mean_longitudinal_optical_phonon_meV": 36}, "masses_of_one_band_and_valley_in_HSE06": {"electron": {"density_of_states": 0.061, "harmonic_mean": 0.061}, "hole": {"density_of_states": 0.58, "harmonic_mean": 0.13}}}, "notes_on_the_results": {"notes_with_values_in_HSE06_unless_they_name_another_method": ["In the search for starts Pd_Ga(+1) had another spin within 0.1 eV, so its spin is undecided.", "In the search for starts Pd_Ga(0) had another spin within 0.1 eV, so its spin is undecided.", "In this host bonds that should be equal can come out slightly unequal. "]}, "run_times": ["HSE06 relaxation and search for lower electronic states in our DFT code, 3 runs (216 atoms): 65 to 112 s each on one H100.", "HSE06 in our DFT code: both charges' relaxations, the points of both curves, and the searches for lower electronic states (216 atoms): 568 s on one H100.", "HSE06 relaxation of the perfect supercell, and band edges in the primitive cell, in our DFT code (216 atoms): 17 s on one H200.", "HSE06 electron–phonon couplings with the band edges in our DFT code (216 atoms): 334 s on one H100.", "DD-r²SCAN in our DFT code: both charges' relaxations, the points of both curves, and the searches for lower electronic states (216 atoms): 593 s on one H100.", "DD-r²SCAN relaxation of the perfect supercell, and band edges in the primitive cell, in our DFT code (216 atoms): 16 s on one H200.", "HISS in our DFT code: both charges' relaxations, the points of both curves, and the searches for lower electronic states (216 atoms): 662 s on one H100.", "HISS relaxation of the perfect supercell, and band edges in the primitive cell, in our DFT code (216 atoms): 28 s on one H200.", "r²SCAN in our DFT code: both charges' relaxations, the points of both curves, and the searches for lower electronic states (216 atoms): 2,877 s on 32 vCPUs (AMD EPYC 9755).", "r²SCAN relaxation of the perfect supercell, and band edges in the primitive cell, in our DFT code (216 atoms): 43 s on 32 vCPUs (Intel Xeon)."]}